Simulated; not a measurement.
{"formula": "TbHI2", "space_group": "R3m", "property": "electric field gradients and quadrupole couplings", "method": {"name": "r²SCAN+rVV10", "program": "our DFT code", "known_error": "In our tests on 74 crystals, 83 quadrupole couplings of various elements lay typically 10% from the measured ones, and within 25% four times in five, though small ones can be far off."}, "notes": ["The gradients are for atoms at rest. Vzz is the tensor's principal value of largest size. A coupling is the size of eQVzz/h, for the isotope's tabulated quadrupole moment Q (Stone, IAEA, INDC(NDS)-0833, 2021). A site's number counts its element's sites in the structure's order.", "Spin–orbit coupling is left out, which can move the gradients at and beside I. In our tests it moved some heavy elements' by next to nothing, and Bi's in Bi₂Se₃ by over half.", "Our tests had no ²H.", "Any hyperfine field from the 4f moments of Tb is left out.", "The remaining notes are on the crystal's structure and ground state.", "Tb is calculated as trivalent, with its 4f electrons held in the core, so their moment and levels are left out. Its PAW file is pslibrary's, regenerated with an added f projector that was set by agreement with VASP.", "The gap in r²SCAN+rVV10 is usually too narrow, but the 4f levels that are left out, above all Pr's and Tb's, can really lie inside a wide gap, and make the real one narrower still.", "With spin–orbit coupling a gap in r²SCAN+rVV10 is usually too narrow, so it needn't be nearer the real one than the gap without.", "The ground state's values with spin–orbit coupling are our DFT code's without it, plus the changes that VASP finds in r²SCAN, since our DFT code can't add it with our PAW files that hold 4f electrons in the core."], "caution": "The crystal's structure or ground state is in some doubt; see the notes after the results.", "structure": {"cell": {"a": 3.987, "c": 23.151}, "sites": [["Tb", "3a", 0, 0, 0], ["H", "3a", 0, 0, 0.3333], ["I", "3a", 0, 0, 0.5754], ["I", "3a", 0, 0, 0.7579]], "relaxed_in": "r²SCAN+rVV10", "starting_structure": "a calculated one from the Open Quantum Materials Database"}, "values": {"sites": {"Tb": {"Vzz_1e21_V_per_m2": null}, "H": {"Vzz_1e21_V_per_m2": -0.38, "asymmetry": 0.0, "isotope": "2H", "quadrupole_coupling_size_MHz": 0.027, "highest_NQR_line_MHz": 0.02}, "I1": {"Vzz_1e21_V_per_m2": 9.53, "asymmetry": 0.0, "Vzz_axis": "along c", "isotope": "127I", "quadrupole_coupling_size_MHz": 159, "highest_NQR_line_MHz": 47.6}, "I2": {"Vzz_1e21_V_per_m2": 9.36, "asymmetry": 0.0, "Vzz_axis": "along c", "isotope": "127I", "quadrupole_coupling_size_MHz": 156, "highest_NQR_line_MHz": 46.7}}}, "ground_state": {"method": "r²SCAN+rVV10", "program": "our DFT code", "energy_above_hull_meV_per_atom": 0, "magnetic_order_without_4f_moments": "none"}, "notes_on_the_results": {"notes": ["In 10²¹ V/m², Vzz comes out as +5.72 (asymmetry 0.00) at Tb. That isn't given as a value, since the 4f electrons are frozen as a round shell, which leaves out their own gradient.", "By Löwdin's projections, I1's p orbital along the axis of Vzz holds 1.72 electrons, and the two across it 1.75 each on average; I2's p orbital along the axis of Vzz holds 1.72 electrons, and the two across it 1.75 each on average. These counts move charge from anions to cations, so they compare only between sites with like neighbours, and to about 0.03 electron. In our tests an imbalance of under 0.2 electron followed the gradient poorly.", "The remaining notes are on the crystal's structure and ground state.", "The ground state's band edges weren't searched for again with spin–orbit coupling, so its gap with that may be too wide."]}, "run_times": {"this_property": ["Our DFT code, r²SCAN+rVV10 single point with electric field gradients (4 atoms, 432 k-points): 17 s on 4 vCPUs (Intel Xeon).", "Our DFT code, r²SCAN+rVV10 single point (4 atoms, 432 k-points): 21 s on 4 vCPUs (Intel Xeon).", "Together these used 2.5 vCPU-minutes."]}}